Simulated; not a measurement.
{"formula": "Ba2Ge", "space_group": "Pnma", "property": "point defect", "of": {"defect": "Ba vacancy", "site": ["Ba", "4c", 0.0173, 0.25, 0.1716]}, "method": {"name": "HSE06 supercell at one k-point, with the atoms held where r²SCAN left them after a search in PBEsol, and corrected for its size", "program": "VASP 6.6.1, with our DFT code for the band gap and the permittivities, and pydefect 0.10.1 for the correction", "known_error": "This sort of defect wasn't checked systematically, but donors' levels deeper than 0.1 eV were 0.3 eV from measured ones on average, and anion vacancies' 0.5 eV."}, "notes": ["A shallow level's depth isn't the hybrid's own, since the model takes its mass and permittivity from the study in r²SCAN."], "caution": "Some of these results are doubtful; see the notes after them.", "structure": {"cell": {"a": 8.485, "b": 5.443, "c": 10.143}, "sites": [["Ba", "4c", 0.0173, 0.25, 0.1716], ["Ba", "4c", 0.1466, 0.25, 0.5846], ["Ge", "4c", 0.2491, 0.25, 0.9017]], "relaxed_in": "r²SCAN", "starting_structure": "a measured one from the Crystallography Open Database"}, "values": {"host_band_gap_eV": 0.31, "stable_charges": [0, -1, -2], "transition_levels": [{"charges": "0/-1", "above_valence_band_eV": 0.0, "below_conduction_band_eV": 0.31, "kind": "shallow acceptor"}, {"charges": "-1/-2", "above_valence_band_eV": 0.02, "below_conduction_band_eV": 0.29, "kind": "shallow acceptor"}]}, "ground_state": {"method": "r²SCAN", "program": "our DFT code", "energy_above_hull_meV_per_atom": 0, "magnetic_order": "none"}, "notes_on_the_results": {"notes": ["Charges from +2 to −2 were calculated, in a supercell of 48 atoms whose images lie 13.2 Å apart. There, at one mean-value k-point, away from Γ, VASP relaxed 16 defect structures with PBEsol, and then, with r²SCAN, the best at each charge that the defect held. A relaxation stops, often at its first step in the second functional, once it is predicted to gain under 4 meV more in the first or 8 meV in the second, and that gain is counted. One that runs out of steps may have up to 50 meV left. The size correction (after Kumagai and Oba) uses a static permittivity of 25 to 38 by axis, from our DFT code's perturbation theory with r²SCAN. That functional gives this crystal a direct gap of only 0.19 eV, so the permittivity is a rough one, from a coarse k-mesh that avoids the points of high symmetry. Of two sites it is on the one that is lowest at a charge of −2, by 0.07 eV in PBEsol. Its other charges were started only there, and on another site its levels may differ.", "VASP then ran HSE06 on two of the defect's structures and on the perfect cell, with the atoms held. Those are the states that were stable in r²SCAN or might become so, and the hybrid hasn't tested any other charge. The valence-band top is the perfect cell's highest level, moved by r²SCAN's step from its k-point to the true top, and the gap of 0.3 eV is HSE06's by our DFT code.", "As the Fermi level rises through the gap, the defect's charge goes from 0 to −1, then −2. (0/−1) is shallow: no deeper state of its hole was found, and a hydrogen-like model with a calculated band mass of 0.43 free-electron masses binds it by under 0.01 eV. (−1/−2) is shallow: no deeper state of its hole was found, and a hydrogen-like model with a calculated band mass of 0.43 free-electron masses binds it by roughly 0.023 eV. No positive state was found to be stable in the gap.", "Counting from the valence-band top, the study from r²SCAN's energies, in the same gap, has (0/−1) shallow, under 0.01 eV from the valence-band top by a hydrogen-like model; (−1/−2) shallow, about 0.023 eV from the valence-band top by a hydrogen-like model.", "At a charge of −2, its 5 nearest Ge (at first 3.37 to 4.10 Å away) move about 0.25 Å outwards, and its 5 nearest Ba (at first 3.93 to 4.08 Å away) move about 0.3 Å inwards.", "In HSE06 some of the charge is in a band at a charge of −1, so that state is left out.", "At a charge of +2 and +1 at least one starting structure didn't settle, or rearranged the whole cell, and is left out. At a charge of 0 or above, the vacancy's holes can bond the anions around it in many ways. So further starting structures brought those anions together, or moved one towards the empty site. The most promising new structures, if any, were also relaxed in r²SCAN, and count where it finds them clearly lower. A still lower one isn't ruled out.", "These further numbers aren't settled. A state at a charge of −1 isn't counted, since some of the charge is in a band. If it is counted, then by HSE06's own states, at −1 and −2, (−1/−2) lies 0.03 eV inside the valence band. The energy of so spread a hole depends on the cell. At its one k-point, the perfect crystal's highest filled level lies 0.30 eV below the valence-band top, and the hole gains up to 0.07 eV by exchange with itself.", "The remaining notes are on the crystal's structure and ground state.", "In r²SCAN, a gap as narrow as this crystal's is often half the real one, or less."]}, "run_times": {"this_property": ["Our DFT code, r²SCAN single point, 2 runs (12 atoms): 12 s (24 k-points) and 19 s (90 k-points) on 4 vCPUs (AMD EPYC).", "Our DFT code, HSE06 single point with band energies, 2 runs (12 atoms, 32 k-points): 1.9 min (bands at 2 k-points) and 2.0 min (bands at 4 k-points) on 32 vCPUs (AMD EPYC).", "Our DFT code, r²SCAN single point with band energies (12 atoms, 54 k-points, bands at 4 k-points): 17 s on 4 vCPUs (AMD EPYC).", "Our DFT code, r²SCAN DFPT permittivity and Born charges with their ground state (12 atoms, 24 k-points): 3.1 min on 16 vCPUs (AMD EPYC).", "Our DFT code, r²SCAN DFPT Γ-point phonons with their ground state (12 atoms, 24 k-points): 9.8 min on 16 vCPUs (AMD EPYC).", "pydefect, finite-size charge corrections, 15 runs: 2 to 3 s each on 4 vCPUs, summing to 35 s.", "Its runs, timed or not, include those on the perfect crystal, and the semilocal search for the defect's structures."]}}